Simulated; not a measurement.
{"material": "amorphous Sb₂₂Ge₂₀Se₄₃S₁₅", "nominal_atomic_percent": {"Ge": 20.0, "S": 15.0, "Sb": 22.0, "Se": 43.0}, "how_its_cells_were_made": "A learned potential (a NEP) cooled 6 melts of about 100 atoms (starting temperature 1200 K) at 0.7 K/ps, under 0.3 GPa, and another, PET-MAD, annealed them. VASP, in r²SCAN+rVV10 without spin, then relaxed each glass's atoms and volume at 0 K. The melts were cooled under a load, which was chosen to bring six trial glasses near their measured densities. So fast a quench leaves more disorder than a real glass has, and the composition may really crystallise or unmix.", "cells": 6, "density": {"method": "The volume that VASP's r²SCAN+rVV10 gave after the learned potential's quench.", "known_error": "It was about 4% under the measured density in 32 chalcogenide glasses and films.", "g_per_cm3": 4.59}, "thermal_conductivity": {"method": "Calculated by the harmonic theory of Allen and Feldman, in r²SCAN+rVV10 without spin, by our plane-wave PAW DFT code. That relaxed each cell's atoms again at its volume, to 0.003 eV/Å, and found its force constants by perturbation theory, at 300 eV and Γ. They were interpolated to 4×4×4 wavevectors, with the long-ranged forces of the Born charges. A mode's diffusivity sums its couplings to the others by the heat flux, and we gave that sum's delta function a Gaussian's standard deviation of 0.41 to 0.43 meV, which is four spacings of the lower half of the modes. The modes have Bose–Einstein statistics, and the structure is frozen at every temperature. Anharmonicity, the long free paths of sound waves, any electrons' heat and a film's interfaces are left out.", "known_error": "It usually reads low, and it failed its check on changes. For about 35 chalcogenide glasses and films at room temperature, it gave a median of about 0.75 of the measured value, and 0.6 to 1.15 for eight in ten. Most bulk selenides read about 0.7, as did Ge₂Sb₂Te₅, the best-measured film, while one laboratory's films and two Te-rich glasses mostly read high. It followed the changes among bulk Ge–Ga–Se glasses, but among like tellurides it did worse than assuming none. Other temperatures are unchecked, and many such glasses soften or crystallise below 600 K.", "numerical_tests": "In tests on about ten chalcogenide cells, another k-point moved the value at 300 K by up to 4%, and the recommended 500 eV by about 1% at most. Leaving out the Born charges' forces lowered it by 2 to 6%. VASP's force constants, with our own sum, gave 7% more in one cell. Twice the atoms moved GeSe₂'s by −1 ± 3%.", "at_300_k_w_per_m_k": 0.162, "its_standard_error_over_the_cells": 0.003, "by_cell_at_300_k_w_per_m_k": {"1": 0.17, "2": 0.16, "3": 0.173, "4": 0.154, "5": 0.162, "6": 0.153}, "thermal_diffusivity_at_300_k_mm2_per_s": 0.12, "by_temperature_w_per_m_k": {"100 K": 0.145, "150 K": 0.155, "200 K": 0.159, "250 K": 0.161, "300 K": 0.162, "400 K": 0.163, "500 K": 0.164, "600 K": 0.164}}, "minimum_thermal_conductivity": {"method": "Cahill and Pohl's formula, for comparison, with the speeds of sound from Voigt's averages of VASP's r²SCAN+rVV10 elastic constants. For those a learned potential proposed how the ions follow a strain.", "known_error": "It reads high. For about 35 chalcogenides, the value at 300 K was a median 1.3 times the measured one, and 1.1 to 2.1 for eight in ten. Such cells' Young's moduli average about 14% under the measured ones, so the speeds are probably a little low.", "longitudinal_and_transverse_speeds_km_per_s": [2.4, 1.29], "at_300_k_w_per_m_k": 0.29, "at_high_temperature_w_per_m_k": 0.29}, "thermodynamics": {"method": "Our harmonic sums over the same r²SCAN+rVV10 modes of our DFT code, at constant volume.", "known_error": "They weren't checked against measurements. They leave out anharmonicity, expansion, the glass transition and the configurational entropy.", "heat_capacity_j_per_g_k": {"100 K": 0.214, "150 K": 0.256, "200 K": 0.276, "250 K": 0.288, "300 K": 0.294, "400 K": 0.302, "500 K": 0.305, "600 K": 0.307}, "vibrational_entropy_at_300_k_j_per_k_and_mole_of_atoms": 40.5, "zero_point_energy_mev_per_atom": 27.4}, "vibrations": {"method": "Our sums over the same harmonic r²SCAN+rVV10 modes and Allen–Feldman diffusivities of our DFT code, with the cells pooled. A participation ratio is 1 where all atoms share a mode's energy equally.", "known_error": "They weren't checked against measurements. In four cells of various glasses, VASP's wavenumbers agreed within about 5 cm⁻¹ (root mean square). So small a cell describes the lowest band poorly, and overstates a localised mode's participation ratio.", "columns": ["per cent of the modes", "their mean diffusivity in mm²/s", "per cent of the conductivity at 300 K", "their mean participation ratio at Γ", "per cent of the infrared intensity at Γ, by the Born charges of every cell"], "by_wavenumber_per_cm": {"0 to 50": [14.9, 0.328, 43.0, 0.44, 2.9], "50 to 100": [25.9, 0.16, 36.1, 0.42, 9.9], "100 to 150": [16.1, 0.075, 10.3, 0.28, 13.4], "150 to 200": [14.4, 0.045, 5.4, 0.17, 21.9], "200 to 250": [11.8, 0.026, 2.5, 0.11, 14.1], "250 to 300": [9.0, 0.028, 1.9, 0.08, 17.6], "300 to 350": [4.5, 0.015, 0.5, 0.04, 10.7], "350 to 400": [2.7, 0.01, 0.2, 0.03, 7.9], "400 to 450": [0.6, 0.004, 0.0, 0.03, 1.6]}}, "dielectric_response": {"method": "Perturbation theory in r²SCAN+rVV10 by our DFT code, on one shifted k-point, with the ions' part from the harmonic modes at Γ. One soft mode can dominate that part in a cell, so these are medians over every cell.", "known_error": "These weren't checked against measurements, and defect levels in a quenched cell's gap can inflate them. In 99 chalcogenide cells the electronic constant was a median 6% above that of a method in VASP, and the static one 9%. In cells 1 and 2, the program warned that the k-points may be too few for this response.", "electronic_dielectric_constant": 8.93, "static_dielectric_constant": 18.9, "mean_born_charges_e": {"Ge": 2.42, "S": -2.04, "Sb": 2.64, "Se": -1.75}}, "run_times": ["r²SCAN+rVV10 relaxation, perturbation theory with a field and Allen–Feldman sums in our DFT code, 6 runs (100 atoms): 898 to 1,042 s each on 16 vCPUs (AMD EPYC)."]}